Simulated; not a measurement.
{"formula": "LiC5H3O4N2·H2O", "space_group": "P1", "property": "lattice thermal conductivity", "of": {"temperature_K": 600}, "method": {"name": "the phonons' Boltzmann equation with three-phonon, four-phonon and isotope scattering, and wave-like tunnelling between branches, on forces from r²SCAN+rVV10", "program": "The DFT code, phono3py 4.13 and FourPhonon 1.3, with our own scripts for the force constants", "known_error": "In our tests near 300 K, some in PBEsol, crystals that were too anharmonic for this method or had imaginary modes came out at 0.3 to 4 times the measured value."}, "notes": ["An element's sites are numbered in the order in which the structure lists them.", "Wavevectors q are in the reciprocal axes of the conventional cell.", "The remaining notes are on the crystal's structure and ground state.", "The gap in r²SCAN+rVV10 is typically 20 to 30% too narrow, by our tests."], "caution": "Some of these results are doubtful; see the notes after them.", "values": {"conductivity_W_per_m_K": null}, "structure": {"cell": {"a": 4.912, "b": 5.221, "c": 6.661, "alpha": 88.79, "beta": 78.18, "gamma": 78.93}, "sites": [["Li", "1a", 0.0007, 0.0003, 0.0029], ["C", "1a", 0.3885, 0.2966, 0.741], ["C", "1a", 0.6463, 0.2141, 0.387], ["C", "1a", 0.7614, 0.5241, 0.6031], ["C", "1a", 0.8115, 0.4026, 0.4173], ["C", "1a", 0.9214, 0.7272, 0.6542], ["O", "1a", 0.1267, 0.7713, 0.5199], ["O", "1a", 0.1964, 0.2592, 0.8818], ["O", "1a", 0.3054, 0.7877, 0.1178], ["O", "1a", 0.6753, 0.0913, 0.2235], ["O", "1a", 0.8339, 0.8317, 0.8277], ["N", "1a", 0.4446, 0.1701, 0.5542], ["N", "1a", 0.5569, 0.4699, 0.7596], ["H", "1a", 0.232, 0.7457, 0.2608], ["H", "1a", 0.3216, 0.0331, 0.5415], ["H", "1a", 0.4466, 0.8915, 0.1306], ["H", "1a", 0.5104, 0.5739, 0.8962], ["H", "1a", 0.9727, 0.4434, 0.2906]], "relaxed_in": "r²SCAN+rVV10", "starting_structure": "a measured one from the Crystallography Open Database"}, "ground_state": {"method": "r²SCAN+rVV10", "program": "dft", "energy_above_hull_meV_per_atom": 84, "magnetic_order": "none"}, "notes_on_the_results": {"notes": ["The conductivity isn't settled, since the calculation gives its phonons a mean width of 27.3% of their frequencies, counting none as over 100%, which is too wide for the method, whose limit is 8%. That width may be the method's error, since the crystal has stiff bonds, with phonons up to 3567 cm⁻¹, and where such bonds swing, as in a molecular ion, this method can overstate four-phonon scattering. Without four-phonon scattering, whose calculated rates are unsure once they are so high, the mean width would be 4.0%. The fitted force constants give no imaginary phonon.", "Much of the heat would pass by tunnelling between modes, which this method overestimates in a crystal of weakly bound layers, chains or molecules. The solution itself came to 1.75 W/(m K), as a mean over directions. That and the figures below may be far off, and count as no values. In our tests, crystals that were too anharmonic mostly came out at 0.4 to 0.9 times their measured conductivities, but CuI at 4 times. The force constants were fitted to the forces in 296 randomly displaced supercells, with Born charges found by perturbation theory with r²SCAN.", "By direction, the solution came to 1.71 W/(m K) along a, 1.66 along b and 2.02 along c, and its principal values are 0.34, 2.24 and 2.66. The lowest lies 43° from the normal to a and c. The lowest isn't settled, since much of it is tunnelling between modes, which this method overestimates across weakly bound layers or chains.", "The heat capacity is 3.09 MJ/(m³ K). In displacements as large as classical thermal motion's, the cubic forces are 18% of the harmonic ones. The strongest bonds set that figure, which says little of a loosely held atom. Over all the modes, most of which carry little heat, the phonons' widths are on average 27.3% of their frequencies, and would be 4.0% without four-phonon scattering. Four-phonon collisions make 56% of the scattering of those that carry the heat.", "Half of the heat is carried by phonons below 52 cm⁻¹, and nine tenths below 208, in a spectrum that reaches 3567 and whose widest gap runs from 1784 to 3117. Half is carried by free paths of over 4.1 nm, in modes that hold 0.49% of the heat capacity. Half is carried by phonons that are faster than 3.3 km/s, and half by those that live longer than 1.1 ps. These medians follow whichever modes still carry the heat, so more scattering can raise them.", "By frequency, in steps of 50 cm⁻¹ from zero, the shares of the heat are 43, 42, 3, 1, 2, 1, 0, 2 and 2%, with 3% above 450. By branch, counted from the lowest at each wavevector, the first 6 carry 22, 36, 26, 3, 1 and 1%, and the other 48 together 12%.", "These are the 8 modes with the largest shares of the heat on this mesh of 441 wavevectors, each with its number of equivalent wavevectors, its frequency, speed and lifetime, and their joint share: branch 3 at q = (1/9, 0, 0), ×2, 42 cm⁻¹, 6.9 km/s, 3.3 ps, 7.1%; branch 3 at q = (0, 1/7, 0), ×2, 53 cm⁻¹, 7.5 km/s, 1.8 ps, 5.6%; branch 2 at q = (0, 1/7, 0), ×2, 30 cm⁻¹, 3.9 km/s, 5.2 ps, 4.7%; branch 2 at q = (1/9, 1/7, 0), ×2, 44 cm⁻¹, 4.1 km/s, 3.2 ps, 2.7%; branch 3 at q = (1/9, −1/7, 0), ×2, 48 cm⁻¹, 5.2 km/s, 2.0 ps, 2.1%; branch 2 at q = (0, 1/7, 1/7), ×2, 49 cm⁻¹, 4.2 km/s, 2.5 ps, 1.9%; branch 2 at q = (1/9, 0, 0), ×2, 27 cm⁻¹, 4.0 km/s, 2.5 ps, 1.8%; branch 2 at q = (1/9, 1/7, 1/7), ×2, 52 cm⁻¹, 3.7 km/s, 2.8 ps, 1.7%. The modes nearest Γ also stand for the longer waves that the mesh misses, so their shares, and those of the lowest frequencies, depend on the mesh. The four-phonon rates are sampled at random, so the lifetime and share of a mode that is scattered mostly that way can be far off.", "It would be 56% higher without four-phonon scattering, the same with one isotope of each element, and the same by relaxation times. Tunnelling between modes gives 76% of it, or 1.3 W/(m K), which is left out of the shares of the heat above. Our own correction for the longest sound waves, which phono3py's mesh samples poorly, gives 4% of the conductivity. In grains of 100 nm, whose walls scatter every phonon, it is 1.72 W/(m K), or 98% as much. That includes 1.3 W/(m K) of tunnelling, which was calculated again with the walls' scattering added to the modes' widths. Of the heat in those grains, tunnelling aside, half is carried below 53 cm⁻¹ and nine tenths below 224, and the lowest three branches carry 83%. Tunnelling isn't calculated again for the mean values without four-phonon scattering and with one isotope of each element, but is held at 1.3 W/(m K).", "By the fitted force constants, the lowest optical mode at Γ is 94 cm⁻¹, with 70% of its kinetic energy on O (26% on O4 and 16% on O5) and 21% on C; and the lowest mode of the waves that double the cell, at q = (0, 0, 1/2), is 40 cm⁻¹, with 51% of its kinetic energy on O (18% on O5 and 17% on O2), 26% on C and 17% on N (11% on N2). A mode can be low because its atoms are heavy, so these shares needn't show which atom is held most loosely.", "At 600 K its phonons are strongly damped. Heat then also shifts their frequencies, which is left out, and can change the value by a third or more. The widths and the four-phonon share may be too high, and the conductivity too low, since the crystal has stiff bonds, with phonons up to 3567 cm⁻¹, and where such bonds swing, as in a molecular ion, this method can overstate four-phonon scattering. Hydrogen's zero-point motion is large, and its effect on the force constants is left out. In our test, r²SCAN gave LiH 1.5 times its measured conductivity, and NaH 3 times a pressed pellet's.", "A separate calculation of its harmonic spectrum, by frozen waves, found no imaginary mode at its own wavevectors."]}, "run_times": {"this_property": ["Drawing of randomly displaced supercells: 7 s on 4 vCPUs (Intel Xeon).", "r²SCAN+rVV10 single point, 272 runs: from 4 s (54 atoms, 2×2×2 k-mesh) to 11 s (90 atoms, 2×2×2 k-mesh) on 16 vCPUs (AMD EPYC), summing to 33 min.", "r²SCAN+rVV10 single point, 28 runs: from 8 s (54 atoms, 4 k-points) to 14 s (54 atoms, 6 k-points) on 4 vCPUs (AMD EPYC), summing to 4.9 min.", "r²SCAN DFPT permittivity and Born charges with their ground state (18 atoms, 60 k-points, further k-points of its own for the field's response): 13 s on 16 vCPUs (AMD EPYC).", "phono3py and FourPhonon, phonon Boltzmann transport with three-phonon scattering and randomly sampled four-phonon processes, after a fit of force constants to given forces (18 atoms, 441 three-phonon q-points): 35 min on 32 vCPUs (AMD EPYC).", "Together these used 28 vCPU-hours."]}}